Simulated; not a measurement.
{"formula": "Pt3Cu6Au", "space_group": "P2_1/m", "property": "Bader charges", "method": {"name": "r²SCAN, with Bader's analysis of the density", "program": "our DFT code", "known_error": "In our tests on over 100 crystals, our DFT code's and VASP's mean charges of an element differed by 0.01 e in the median, and by about 0.3 e at most, in perchlorates, where our DFT code's match a calculation with all the electrons."}, "notes": ["Sites are numbered by element in the order of the structure's list, and are given only where an element's atoms differ by 0.05 e or more.", "A Bader charge is not an oxidation state: in a salt it's usually smaller, and in an alloy it also counts how the atoms share the space.", "Our own script averages the atoms' charges, and gives any maximum of the density on a bond between two like atoms of a non-metal or metalloid to those atoms.", "Electrons between the atoms, as in an electride, count as an atom's unless the density has a maximum there.", "The values leave out spin–orbit coupling."], "values": {"mean_charges_e": {"Pt": -0.48, "Cu": 0.31, "Au": -0.43}, "charges_of_unlike_sites_e": {"Pt1": -0.43, "Pt2": -0.58, "Pt3": -0.43, "Cu1": 0.32, "Cu2": 0.34, "Cu3": 0.28, "Cu4": 0.23, "Cu5": 0.35, "Cu6": 0.36}, "mean_basin_volumes_Å3": {"Pt": 17.1, "Cu": 10.7, "Au": 17.9}}, "structure": {"cell": {"a": 8.136, "b": 3.858, "c": 8.493, "beta": 93.27}, "sites": [["Pt", "2e", 0.052, 0.25, 0.3992], ["Pt", "2e", 0.2535, 0.25, 0.9898], ["Pt", "2e", 0.8467, 0.25, 0.8036], ["Cu", "2e", 0.1465, 0.25, 0.7011], ["Cu", "2e", 0.3521, 0.25, 0.2917], ["Cu", "2e", 0.5497, 0.25, 0.9071], ["Cu", "2e", 0.6531, 0.25, 0.1988], ["Cu", "2e", 0.7529, 0.25, 0.4987], ["Cu", "2e", 0.9494, 0.25, 0.1017], ["Au", "2e", 0.4456, 0.25, 0.6084]], "relaxed_in": "r²SCAN", "starting_structure": "a calculated one from the Alexandria database"}, "ground_state": {"method": "r²SCAN", "program": "our DFT code", "energy_above_hull_meV_per_atom": 12, "magnetic_order": "none"}, "run_times": {"this_property": ["Our DFT code, r²SCAN single point with Bader charges (20 atoms, 324 k-points): 65 s on 16 vCPUs (Intel Xeon)."]}}